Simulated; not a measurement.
{"formula": "LiCrSnS4", "space_group": "Imma", "property": "band gap", "method": {"name": "HSE06, without phonons or spin–orbit coupling, but for the values that name the coupling", "program": "dft", "known_error": "In our tests on 44 magnetic insulators of 3d metals, HSE06 missed the measured gap, mostly an edge of absorption, by 0.7 eV on average, and was usually too wide."}, "notes": ["Whether the gap is direct is judged in the zone of the magnetic cell, which is twice as large as the crystal's primitive cell and folds its bands.", "HSE06 can open a false gap in a magnetic chalcogenide, pnictide or intermetallic compound of V, Cr, Fe, Co or Ni that is really a metal, or make a real gap far too wide: in one of our tests three times the measured one.", "That is with the moments along c, and is only an estimate, since a magnet's band edges may be other states in the two methods.", "The remaining notes are on the crystal's structure and ground state.", "r²SCAN can choose the wrong magnetic order, or give one to a crystal that really has none."], "structure": {"cell": {"a": 7.212, "b": 7.449, "c": 10.303}, "sites": [["Li", "4e", 0, 0.25, 0.6358], ["Cr", "4c", 0.25, 0.25, 0.25], ["Sn", "4a", 0, 0, 0], ["S", "8h", 0, 0.0297, 0.2458], ["S", "8i", 0.2453, 0.25, 0.0141]], "relaxed_in": "r²SCAN", "starting_structure": "a calculated one, made by putting other elements into a structure from the Materials Project or the Crystallography Open Database and relaxing it with the learned potential PET-OMat"}, "values": {"band_gap_eV": 1.79, "gap_type": "direct", "least_direct_gap_eV": 1.79, "band_gap_with_spin_orbit_eV": 1.78}, "ground_state": {"method": "r²SCAN", "program": "dft", "energy_above_hull_meV_per_atom": 0, "band_gap_eV": 1.32, "band_gap_with_spin_orbit_eV": 1.32, "magnetic_order": "antiferromagnetic"}, "notes_on_the_results": {"notes": ["The gap with spin–orbit coupling is HSE06's, less the 0.01 eV that the coupling takes from the gap in r²SCAN on this structure."]}, "run_times": {"this_property": ["HSE06 single point with band energies (28 atoms, 18 k-points, bands at 6 k-points, spin-polarised): 1.9 min on 16 vCPUs (Intel Xeon).", "PBEsol+U single point (28 atoms, 4 k-points, spin-polarised): 13 s on 4 vCPUs (Intel Xeon).", "HSE06 single point (28 atoms, 18 k-points, spin-polarised): 80 s on 16 vCPUs (Intel Xeon).", "Together these used 53 vCPU-minutes."]}}